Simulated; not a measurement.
{"material": "Ti₃Pd₅ on GaAs(001)", "family": "metallic compounds on III–V and II–VI semiconductors", "design": {"semiconductor": "GaAs", "face": "(001)", "contact": "Ti3Pd5"}, "name": "Ti₃Pd₅ on GaAs(001)", "semiconductor": "GaAs", "semiconductor_face": "(001)", "contact": "Ti3Pd5", "contact_structure": "relaxed from COD 1522190", "contact_space_group": "P4/mmm", "spin": "none, so any magnetic order is left out", "terminating_element": null, "segregated_element": null, "method": "Periodic cells of alternating semiconductor and contact, each with two interfaces and its own orientation of the contact, which takes the strain. The learned potential PET-MAD chose each cell's endings and arrangement. Our DFT code then relaxed all but the semiconductor's middle in r²SCAN (PAW, 480 eV). A barrier joins r²SCAN's Fermi level to the bulk's HSE06 band edges through the electrostatic potential in that middle, with spin–orbit coupling in the valence edge. It and the interface energy are means of the cell's two interfaces. The interface energy is against the bulk semiconductor and the strained contact, whose strain energy is the learned potential's, at the chemical potentials given, and against the pure element for any added atoms. A relaxation has settled once its forces are under 0.12 eV/Å and the next step promises under 0.03 eV, or once they are under 0.35 eV/Å and two steps have gained under 0.03 eV.", "check_against_measurements": {"summary": "This method failed its comparison with measurements on such contacts. Against 47 published barriers of cleanly laid contacts on III–V crystals, nearly all pure metals and two on an antimony-covered face, it was 0.30 eV off (root mean square), and 0.19 eV too low on average. The difference between two contacts on one crystal was 0.22 eV off, which is worse than the 0.17 eV of predicting none, though the difference between two semiconductors under one metal did beat that. These compounds, the ordered alloys and interface energies are unchecked. So these values are this method's, and aren't known to be a real contact's.", "properties": {}}, "notes": ["arsenic's chemical potential is against its layers as r²SCAN relaxed them, which lie much further apart than in grey arsenic", "every interface is clean and at 0 K; the search lets the outer 3 to 4 Å of each crystal mix, which for a reactive metal can take up most or all of the contact, as that may be only 11 Å thick", "the search is short and can miss the lowest arrangement, and the barriers have no image lowering or band bending", "the k-mesh is shifted to leave out the zone's centre, so states at a band's very edge aren't sampled; a negative barrier means that the Fermi level lies in the band, and its size is rough", "VASP supplied the band edges' small steps from the k-mesh to the true extrema, and the spin–orbit shift"], "caution": "Some of these results are doubtful; see the notes after them.", "electron_barrier_eV": 0.74, "hole_barrier_eV": 0.49, "hse06_band_gap_eV": 1.23, "interface_energy_J_per_m2": 0.47, "values_are": "means over the cells", "cells_without_a_result": 0, "barrier_standard_error_eV": 0.14, "barrier_standard_error_is": "from the 0.14 eV by which such a contact's cells usually scatter", "chemical_potentials_against_the_elements_eV": {"Ga": -0.45, "As": -0.45, "Ti": -0.86, "Pd": -0.51}, "cells": [{"contact_face": "(001)", "contact_strains_percent": [-3.2, -3.2], "area_angstrom2": 80.4, "formula": "As41Ga41Pd44Ti24", "electron_barrier_eV": 0.74, "hole_barrier_eV": 0.49, "interface_energy_J_per_m2": 0.47, "rough_electron_barriers_at_the_semiconductors_upper_and_lower_faces_from_the_field_in_its_middle_eV": [0.63, 0.84], "depth_of_the_deepest_atom_whose_bonding_differs_from_the_bulks_angstrom": 4.1, "k_mesh": [4, 4, 1], "largest_force_eV_per_angstrom": 0.099, "relaxation_settled": true, "thickest_mixed_layer_angstrom": 2.5, "contact_atoms": 68, "contact_atoms_over_3.6_angstrom_from_the_semiconductors": 34, "structure_from_the_learned_potential": {"lattice_angstrom": [[4.01, 8.019, 0.0], [-8.019, 4.01, 0.0], [-4.636, 0.05, 35.619]], "species": ["Pd", "Pd", "Pd", "Pd", "Pd", "Pd", "Pd", "Pd", "Ti", "Ti", "Ti", "Ti", "Ti", "Ti", "Ti", "Ti", "As", "As", "As", "As", "Pd", "Pd", "Pd", "Pd", "Ga", "Ga", "Ga", "Ga", "Ga", "As", "As", "As", "As", "As", "Ga", "Ga", "Ga", "Ga", "Ga", "As", "As", "As", "As", "As", "Ga", "Ga", "Ga", "Ga", "Ga", "As", "As", "As", "As", "As", "Ga", "Ga", "Ga", "Ga", "Ga", "As", "As", "As", "As", "As", "Ga", "Ga", "Ga", "Ga", "Ga", "As", "As", "As", "As", "As", "Ga", "Ga", "Ga", "Ga", "Ga", "As", "As", "As", "As", "As", "Ga", "Ga", "Ga", "Ga", "Ga", "As", "As", "As", "As", "As", "Pd", "Ga", "Ga", "Ga", "Ga", "Pd", "Ga", "Ga", "Pd", "Pd", "Pd", "Pd", "Pd", "As", "Pd", "As", "Ti", "Ti", "Ti", "Ti", "Ti", "Ti", "Ti", "Ti", "Pd", "Pd", "Pd", "Pd", "Pd", "Pd", "Pd", "Pd", "Pd", "Pd", "Pd", "Pd", "Pd", "Pd", "Pd", "Pd", "Ti", "Ti", "Ti", "Ti", "Ti", "Ti", "Ti", "Ti", "Pd", "Pd", "Pd", "Pd", "Pd", "Pd", "Pd", "Pd"], "cartesian_positions_angstrom": [[-6.293, 5.742, -14.743], [-3.199, 6.852, -14.691], [-1.102, 0.728, -14.69], [0.652, 4.923, -14.63], [-0.216, 7.736, -14.683], [-5.348, 3.043, -14.573], [-2.337, 4.024, -14.526], [-4.086, 10.001, -14.526], [-3.244, 1.83, -13.55], [-5.298, 7.859, -13.517], [-0.272, 2.842, -13.456], [-2.117, 8.888, -13.346], [1.83, 6.804, -13.269], [-1.252, 5.886, -13.093], [-4.287, 4.94, -13.066], [-7.295, 3.841, -12.8], [-3.265, 7.059, -11.962], [-6.338, 6.088, -11.957], [-1.475, 0.998, -11.939], [-4.945, 2.763, -11.877], [-4.273, 9.549, -11.787], [0.78, 4.89, -11.758], [0.042, 7.727, -11.774], [-2.048, 3.636, -11.716], [-1.416, 5.955, -10.228], [-2.608, 10.073, -9.97], [2.17, 6.068, -9.953], [-1.161, 2.003, -9.574], [-6.739, 6.042, -9.51], [-1.964, 7.982, -8.699], [-1.998, 4.09, -8.599], [-6.067, 3.953, -8.476], [2.021, 8.005, -8.452], [2.005, 4.08, -8.446], [-3.939, 7.957, -7.147], [-0.047, 8.057, -7.141], [-4.01, 4.003, -7.135], [-0.014, 4.08, -7.058], [-4.013, 11.967, -7.002], [-4.004, 2.014, -5.691], [-4.0, 5.992, -5.689], [-3.997, 9.944, -5.656], [-0.011, 2.016, -5.675], [-0.016, 6.074, -5.663], [2.005, 6.015, -4.253], [-2.005, 2.005, -4.253], [-2.005, 6.015, -4.253], [-2.005, 10.024, -4.253], [-6.015, 6.015, -4.253], [2.005, 8.019, -2.835], [-2.005, 4.01, -2.835], [-2.005, 8.019, -2.835], [-6.015, 4.01, -2.835], [2.005, 4.01, -2.835], [-4.01, 8.019, -1.418], [4.01, 8.019, -1.418], [0.0, 4.01, -1.418], [0.0, 8.019, -1.418], [-4.01, 4.01, -1.418], [-4.01, 10.024, 0.0], [0.0, 2.005, 0.0], [0.0, 6.015, 0.0], [-4.01, 2.005, 0.0], [-4.01, 6.015, 0.0], [-2.005, 6.015, 1.418], [-2.005, 10.024, 1.418], [-6.015, 6.015, 1.418], [2.005, 6.015, 1.418], [-2.005, 2.005, 1.418], [-2.005, 8.019, 2.835], [-6.015, 4.01, 2.835], [2.005, 4.01, 2.835], [2.005, 8.019, 2.835], [-2.005, 4.01, 2.835], [0.0, 4.01, 4.253], [0.0, 8.019, 4.253], [-4.01, 4.01, 4.253], [-4.01, 8.019, 4.253], [0.0, 0.0, 4.253], [-0.008, 6.02, 5.669], [-3.99, 2.0, 5.671], [-4.066, 6.01, 5.687], [-4.001, 10.034, 5.661], [0.051, 1.99, 5.709], [-2.048, 6.041, 7.028], [2.014, 6.056, 7.056], [-1.964, 1.945, 7.063], [-1.989, 10.06, 7.061], [-6.003, 5.988, 7.235], [-2.042, 3.977, 8.417], [-2.037, 8.044, 8.5], [1.994, 4.153, 8.62], [1.944, 8.001, 8.618], [-6.203, 3.889, 8.706], [-5.067, 6.084, 9.785], [-3.94, 9.003, 9.944], [-0.096, 4.44, 9.908], [-4.011, 3.597, 9.899], [-0.108, 8.21, 10.096], [-4.219, 11.564, 10.272], [-1.289, 1.93, 10.505], [-2.705, 6.4, 10.7], [-0.463, 6.042, 11.801], [-3.392, 2.024, 11.816], [0.485, 3.052, 11.939], [-1.889, 8.64, 11.962], [-4.678, 7.662, 12.025], [2.013, 6.9, 12.072], [-4.163, 4.809, 12.095], [-6.722, 4.066, 12.212], [-1.822, 3.926, 12.973], [-0.903, 0.946, 13.213], [-3.858, 9.936, 13.104], [-2.796, 6.812, 13.549], [0.136, 7.97, 13.595], [1.264, 4.896, 13.564], [-4.981, 2.87, 13.663], [-5.862, 5.937, 13.787], [-2.758, 2.039, 14.628], [-0.818, 5.769, 14.759], [-0.018, 2.933, 14.714], [2.253, 6.947, 14.839], [-3.712, 4.8, 14.819], [-2.02, 8.938, 14.805], [-4.726, 8.045, 14.779], [-7.051, 3.879, 14.911], [-5.848, 5.973, 16.433], [-4.851, 2.851, 16.483], [-1.872, 3.817, 16.601], [-0.977, 1.042, 16.526], [-3.868, 9.835, 16.621], [-2.855, 6.877, 16.493], [0.132, 8.014, 16.369], [1.232, 4.819, 16.475], [-6.912, 3.913, 17.748], [-1.863, 8.894, 17.946], [-2.913, 1.914, 18.051], [2.153, 6.926, 17.779], [-4.833, 7.878, 18.025], [-3.875, 4.886, 17.878], [-0.82, 5.88, 17.733], [0.153, 2.931, 17.982], [-5.912, 5.818, 19.213], [-5.01, 2.955, 19.315], [-1.855, 3.997, 19.373], [-0.824, 0.859, 19.241], [-3.88, 9.99, 19.379], [-2.76, 6.816, 19.286], [0.15, 7.788, 19.146], [1.197, 4.989, 19.304]]}, "structure_relaxed_in_r2scan": {"lattice_angstrom": [[4.01, 8.019, 0.0], [-8.019, 4.01, 0.0], [-4.618, 0.046, 35.584]], "species": ["Pd", "Pd", "Pd", "Pd", "Pd", "Pd", "Pd", "Pd", "Ti", "Ti", "Ti", "Ti", "Ti", "Ti", "Ti", "Ti", "As", "As", "As", "As", "Pd", "Pd", "Pd", "Pd", "Ga", "Ga", "Ga", "Ga", "Ga", "As", "As", "As", "As", "As", "Ga", "Ga", "Ga", "Ga", "Ga", "As", "As", "As", "As", "As", "Ga", "Ga", "Ga", "Ga", "Ga", "As", "As", "As", "As", "As", "Ga", "Ga", "Ga", "Ga", "Ga", "As", "As", "As", "As", "As", "Ga", "Ga", "Ga", "Ga", "Ga", "As", "As", "As", "As", "As", "Ga", "Ga", "Ga", "Ga", "Ga", "As", "As", "As", "As", "As", "Ga", "Ga", "Ga", "Ga", "Ga", "As", "As", "As", "As", "As", "Pd", "Ga", "Ga", "Ga", "Ga", "Pd", "Ga", "Ga", "Pd", "Pd", "Pd", "Pd", "Pd", "As", "Pd", "As", "Ti", "Ti", "Ti", "Ti", "Ti", "Ti", "Ti", "Ti", "Pd", "Pd", "Pd", "Pd", "Pd", "Pd", "Pd", "Pd", "Pd", "Pd", "Pd", "Pd", "Pd", "Pd", "Pd", "Pd", "Ti", "Ti", "Ti", "Ti", "Ti", "Ti", "Ti", "Ti", "Pd", "Pd", "Pd", "Pd", "Pd", "Pd", "Pd", "Pd"], "cartesian_positions_angstrom": [[-6.317, 5.743, -14.726], [-3.227, 6.877, -14.66], [-1.13, 0.758, -14.677], [0.677, 4.922, -14.592], [-0.199, 7.774, -14.665], [-5.344, 3.002, -14.546], [-2.347, 3.997, -14.5], [-4.137, 9.96, -14.514], [-3.255, 1.855, -13.483], [-5.317, 7.846, -13.464], [-0.277, 2.872, -13.421], [-2.129, 8.906, -13.317], [1.823, 6.816, -13.249], [-1.281, 5.891, -13.14], [-4.314, 4.927, -13.015], [-7.286, 3.837, -12.83], [-3.253, 7.065, -11.933], [-6.36, 6.07, -11.944], [-1.458, 0.944, -11.952], [-4.891, 2.765, -11.78], [-4.268, 9.556, -11.769], [0.723, 4.974, -11.743], [-0.029, 7.762, -11.802], [-2.03, 3.605, -11.659], [-1.308, 5.958, -10.228], [-2.611, 10.068, -9.966], [2.155, 6.053, -9.954], [-1.167, 1.999, -9.576], [-6.734, 6.049, -9.498], [-1.961, 7.974, -8.7], [-2.002, 4.105, -8.61], [-6.058, 3.952, -8.475], [2.014, 8.001, -8.458], [2.029, 4.075, -8.427], [-3.922, 7.943, -7.138], [-0.05, 8.063, -7.142], [-4.005, 3.996, -7.136], [-0.013, 4.077, -7.063], [-4.016, 11.971, -7.003], [-4.004, 2.013, -5.685], [-3.999, 5.982, -5.68], [-3.994, 9.946, -5.655], [-0.011, 2.021, -5.671], [-0.017, 6.074, -5.663], [2.005, 6.015, -4.253], [-2.005, 2.005, -4.253], [-2.005, 6.015, -4.253], [-2.005, 10.024, -4.253], [-6.015, 6.015, -4.253], [2.005, 8.019, -2.835], [-2.005, 4.01, -2.835], [-2.005, 8.019, -2.835], [-6.015, 4.01, -2.835], [2.005, 4.01, -2.835], [-4.01, 8.019, -1.418], [4.01, 8.019, -1.418], [0.0, 4.01, -1.418], [0.0, 8.019, -1.418], [-4.01, 4.01, -1.418], [-4.01, 10.024, 0.0], [0.0, 2.005, 0.0], [0.0, 6.015, 0.0], [-4.01, 2.005, 0.0], [-4.01, 6.015, 0.0], [-2.005, 6.015, 1.418], [-2.005, 10.024, 1.418], [-6.015, 6.015, 1.418], [2.005, 6.015, 1.418], [-2.005, 2.005, 1.418], [-2.005, 8.019, 2.835], [-6.015, 4.01, 2.835], [2.005, 4.01, 2.835], [2.005, 8.019, 2.835], [-2.005, 4.01, 2.835], [0.0, 4.01, 4.253], [0.0, 8.019, 4.253], [-4.01, 4.01, 4.253], [-4.01, 8.019, 4.253], [0.0, 0.0, 4.253], [-0.013, 6.021, 5.659], [-3.99, 2.006, 5.654], [-4.079, 6.012, 5.685], [-4.009, 10.037, 5.652], [0.05, 1.991, 5.713], [-2.05, 6.063, 7.02], [2.005, 6.076, 7.054], [-1.98, 1.926, 7.064], [-1.991, 10.066, 7.038], [-6.009, 5.976, 7.253], [-2.035, 3.991, 8.378], [-2.054, 8.067, 8.467], [1.995, 4.177, 8.625], [1.928, 8.007, 8.631], [-6.194, 3.863, 8.713], [-5.053, 6.112, 9.737], [-3.925, 8.989, 9.972], [-0.1, 4.436, 9.889], [-3.986, 3.633, 9.886], [-0.153, 8.25, 10.079], [-4.2, 11.621, 10.275], [-1.273, 1.966, 10.505], [-2.703, 6.377, 10.745], [-0.465, 6.0, 11.807], [-3.373, 2.045, 11.786], [0.403, 3.094, 11.974], [-1.858, 8.602, 11.984], [-4.675, 7.639, 12.033], [2.024, 6.834, 12.063], [-4.153, 4.798, 12.097], [-6.685, 4.064, 12.204], [-1.844, 3.917, 13.099], [-0.884, 0.923, 13.21], [-3.842, 9.932, 13.111], [-2.818, 6.801, 13.575], [0.168, 7.967, 13.535], [1.267, 4.884, 13.605], [-4.98, 2.831, 13.654], [-5.878, 5.948, 13.79], [-2.774, 1.994, 14.622], [-0.81, 5.825, 14.76], [-0.013, 2.925, 14.728], [2.27, 6.948, 14.835], [-3.769, 4.796, 14.831], [-1.975, 8.883, 14.8], [-4.721, 8.02, 14.798], [-7.02, 3.888, 14.916], [-5.859, 5.972, 16.435], [-4.861, 2.838, 16.488], [-1.862, 3.85, 16.585], [-0.956, 1.032, 16.523], [-3.834, 9.856, 16.603], [-2.839, 6.85, 16.498], [0.154, 7.986, 16.377], [1.215, 4.838, 16.472], [-6.903, 3.927, 17.787], [-1.851, 8.889, 17.95], [-2.9, 1.909, 18.033], [2.168, 6.922, 17.785], [-4.82, 7.887, 17.99], [-3.879, 4.887, 17.881], [-0.815, 5.878, 17.779], [0.152, 2.93, 17.983], [-5.888, 5.859, 19.237], [-4.983, 2.969, 19.315], [-1.878, 3.969, 19.364], [-0.831, 0.874, 19.254], [-3.87, 9.98, 19.371], [-2.775, 6.831, 19.277], [0.16, 7.797, 19.16], [1.208, 4.969, 19.301]]}}], "notes_on_the_results": {"notes": ["the chemical potentials given are in the middle of the range that the two crystals allow; the search could add or remove atoms at those, as if from a reservoir, and the interface energy includes what that gained; had the two crystals been their only source, with pure elements left over, the same cells would give about 0.7 J/m², or less if those elements reacted in turn", "in its cell the two crystals have mixed, so the interface isn't abrupt: the barrier there is that of the mixed layer found, and not of the contact's own crystal and face, and the interface energy includes the heat of that reaction, as far as this thin cell and short search let it go", "the calculated gap is 0.2 to 0.4 eV narrower than the measured one"]}, "run_times": ["structure search with the learned potential PET-MAD (150 atoms): 616 s on 16 vCPUs (Intel Xeon).", "r²SCAN relaxation in our DFT code (150 atoms): 236 s on 16 vCPUs (Intel Xeon).", "r²SCAN single point in our DFT code (150 atoms): 542 s on 60 vCPUs (AMD EPYC)."]}